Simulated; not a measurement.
{"formula": "Mg2HgSe3", "space_group": "Cc", "property": "point defect", "of": {"defect": "Se vacancy", "site": ["Se", "4a", 0.3707, 0.0876, 0.116]}, "method": {"name": "DD-RSH-CAM supercell at one k-point, with the atoms held where r²SCAN+rVV10 left them after a search in PBEsol, and corrected for its size", "program": "VASP 6.6.1, with our DFT code for the band gap and the permittivities, and pydefect 0.10.1 for the correction", "known_error": "Seven anion vacancies' levels were 0.2 eV from measured ones on average."}, "notes": ["Charges from +2 to −2 were calculated, in a supercell of 48 atoms whose images lie 11.2 Å apart. There, at one mean-value k-point, away from Γ, VASP relaxed 16 defect structures with PBEsol, and then, with r²SCAN+rVV10, the best at each charge that the defect held. A relaxation stops, often at its first step in the second functional, once it is predicted to gain under 4 meV more in the first or 8 meV in the second, and that gain is counted. One that runs out of steps may have up to 50 meV left. The size correction (after Kumagai and Oba) uses a static permittivity of 9.6 to 10.8 by axis. Of three sites it is on the one that is lowest at a charge of +2, by 0.42 and 0.43 eV in PBEsol. Its other charges were started only there, and on another site its levels may differ.", "VASP then ran DD-RSH-CAM on six of the defect's structures and on the perfect cell, with the atoms held. Those are the states that were stable in r²SCAN or might become so, and the hybrid hasn't tested any other charge. The valence-band top is the perfect cell's highest level, moved by r²SCAN's step from its k-point to the true top, and the gap of 2.8 eV is DD-RSH-CAM's by our DFT code. These values leave out spin–orbit coupling, which narrows the ground state's gap by 0.10 eV. DD-RSH-CAM's share of exact exchange falls from 100% at short range to 18% at long range, which is the inverse of the crystal's electronic permittivity, and is half way between at 0.4 Å.", "Only the nearest neighbours are listed, so longer bonds may be left out.", "The remaining notes are on the crystal's structure and ground state.", "The gap in r²SCAN+rVV10 is typically 20 to 30% too narrow, by our tests."], "caution": "Some of these results are doubtful; see the notes after them.", "values": {"host_band_gap_eV": 2.83, "stable_charges": [2, 0, -2], "transition_levels": [{"charges": "+2/0", "above_valence_band_eV": 1.75, "below_conduction_band_eV": 1.08}, {"charges": "0/-2", "above_valence_band_eV": 2.63, "below_conduction_band_eV": 0.2}]}, "structure": {"cell": {"a": 7.337, "b": 12.709, "c": 7.361, "beta": 109.6}, "sites": [["Mg", "4a", 0, 0.0821, 0], ["Mg", "4a", 0.0043, 0.2491, 0.5003], ["Hg", "4a", 0.0036, 0.4137, -0.0001], ["Se", "4a", 0.3707, 0.0876, 0.116], ["Se", "4a", 0.3745, 0.2571, 0.6309], ["Se", "4a", 0.3896, 0.4161, 0.1309]], "relaxed_in": "r²SCAN+rVV10", "starting_structure": "a calculated one from the Alexandria database"}, "ground_state": {"method": "r²SCAN+rVV10", "program": "our DFT code", "energy_above_hull_meV_per_atom": 33, "magnetic_order": "none"}, "notes_on_the_results": {"notes": ["As the Fermi level rises through the gap, the defect's charge goes from +2 to 0, then −2. (+2/0) lies 1.75 eV above the valence-band top and 1.08 eV below the conduction-band bottom. It takes more than one electron at once (negative U), and there the charge +1 lies 0.50 eV higher. (0/−2) lies 2.63 eV above the valence-band top and 0.20 eV below the conduction-band bottom. It takes more than one electron at once (negative U), and there the charge −1 lies 0.20 eV higher.", "Counting from the valence-band top, the study from r²SCAN+rVV10's energies, in HSE06's gap of 2.2 eV, has (+2/0) at 1.06 eV; (0/−2) at 2.00 eV. That puts (+2/0) 1.14 eV and (0/−2) 0.20 eV below HSE06's conduction-band bottom.", "At a charge of +2, its 2 nearest Mg (at first 2.56 Å away) move about 0.65 Å outwards, and its 2 nearest Hg (at first 2.67 Å away) move about 0.65 Å outwards. At a charge of 0, its 2 nearest Mg (at first 2.56 Å away) move about 0.2 Å outwards, and its 2 nearest Hg (at first 2.67 Å away) move about 0.85 Å inwards. At a charge of −2, one Hg atom nearby moves 1.5 Å towards the site, and then has 1 Mg at 2.71 Å, 2 Se at 3.02 to 3.05 Å and 1 Hg at 3.17 Å, while one other Hg atom moves 1.3 Å towards the site.", "That near the conduction-band bottom, and at so high a charge, (0/−2) may not lie in the gap at all, given the error of the correction for the cell's size."]}, "run_times": {"this_property": ["Our DFT code, r²SCAN DFPT permittivity and Born charges with their ground state (12 atoms, 60 k-points, further k-points of its own for the field's response): 81 s on 16 vCPUs (AMD EPYC).", "Our DFT code, RPA@r²SCAN dielectric matrix at one q-point with its ground state (12 atoms, 3 k-points, 1,349 empty bands, 150 eV screening cutoff): 56 s on 16 vCPUs (AMD EPYC).", "Our DFT code, DD-RSH-CAM single point (12 atoms, 3×3×3 k-mesh): 1.9 min on 16 vCPUs (AMD EPYC).", "Our DFT code, DD-RSH-CAM's screened stand-in single point with band energies (12 atoms, 3×3×3 k-mesh, bands at 2 k-points): 2.4 min on 16 vCPUs (AMD EPYC).", "Our DFT code, r²SCAN single point, 2 runs (12 atoms): 9 s (3×3×3 k-mesh) and 46 s (5×5×5 k-mesh) on 4 vCPUs.", "Our DFT code, r²SCAN single point with band energies, 2 runs (12 atoms, 3×3×3 k-mesh): 12 s (bands at 13 k-points) and 52 s (bands at 78 k-points) on 4 vCPUs.", "Our DFT code, HSE06 single point with band energies (12 atoms, 3×3×3 k-mesh, bands at 2 k-points): 83 s on 16 vCPUs (AMD EPYC).", "Our DFT code, r²SCAN single point with band energies (12 atoms, 4×4×4 k-mesh, bands at 4 k-points): 14 s on 4 vCPUs (AMD EPYC 9R45).", "Our DFT code, r²SCAN DFPT Γ-point phonons, permittivity and Born charges with their ground state (12 atoms, 60 k-points, further k-points of its own for the field's response): 4.9 min on 4 vCPUs (AMD EPYC 9R45).", "pydefect, finite-size charge corrections, 24 runs: 2 to 3 s each on 4 vCPUs (AMD EPYC), summing to 52 s.", "Its runs, timed or not, include those on the perfect crystal, and the semilocal search for the defect's structures."]}}